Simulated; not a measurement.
{"formula": "GaHfSbO6", "space_group": "P4_2nm", "property": "Raman spectrum", "method": {"name": "harmonic modes at Γ, from force constants, Born charges and Raman tensors by perturbation theory in r²SCAN, with Placzek's formula for a powder's areas at 532 nm and 300 K, off resonance", "program": "The DFT code, with our own scripts for the modes, their symmetries and their areas", "known_error": "In our tests on 40 insulators, half of 110 measured Raman lines were met within 1.4%, and nine in ten within 7%; the line of largest area was the one that is measured strongest in 8 of 10 crystals (whose spectra we took from memory), and no efficiency was set against a measured one."}, "notes": ["Strongest means of largest area. Widths aren't calculated, and a narrow line may stand taller.", "Only a few kinds of bond are examined in naming a mode's motion, so it may also stretch others.", "Polar modes are given at their transverse frequencies, with only the Raman area that is scattered within about 15 cm⁻¹ of those. Their longitudinal and oblique waves scatter at other frequencies, and are left out of the lines, the total and the shares.", "Stability away from Γ wasn't calculated.", "The values leave out spin–orbit coupling.", "The remaining notes are on the crystal's structure and ground state.", "The gap in r²SCAN is typically 20 to 30% too narrow, by our tests."], "caution": "Some of these results are doubtful; see the notes after them.", "structure": {"cell": {"a": 4.693, "c": 9.307}, "sites": [["Ga", "2a", 0, 0, 0], ["Hf", "2a", 0, 0, 0.3317], ["Sb", "2a", 0, 0, 0.6669], ["O", "4c", 0.1878, 0.1878, 0.8328], ["O", "4c", 0.1988, 0.1988, 0.5064], ["O", "4c", 0.2002, 0.2002, 0.1621]], "relaxed_in": "r²SCAN", "starting_structure": "a calculated one from the Alexandria database"}, "values": {"lines_allowed_by_symmetry": 34, "strongest_line_cm-1": 790, "strongest_line_percent_of_area": 19, "strongest_line_efficiency_1e-9_per_cm_per_sr": 62, "total_efficiency_1e-9_per_cm_per_sr": 330, "lines": [{"frequency_cm-1": 78, "symmetry": "E", "area_percent_of_strongest": "<1", "kinetic_energy_and_motion": "Hf 78%"}, {"frequency_cm-1": 133, "symmetry": "E", "area_percent_of_strongest": "<1", "kinetic_energy_and_motion": "Ga 53%, Sb 38%"}, {"frequency_cm-1": 134, "symmetry": "B1", "area_percent_of_strongest": "<1", "kinetic_energy_and_motion": "O 100%"}, {"frequency_cm-1": 136, "symmetry": "B2", "area_percent_of_strongest": "<1", "kinetic_energy_and_motion": "Hf 61%, Sb 18%, Ga 16%"}, {"frequency_cm-1": 174, "symmetry": "E", "area_percent_of_strongest": 3, "kinetic_energy_and_motion": "Hf 52%, O 24%"}, {"frequency_cm-1": 216, "symmetry": "E", "area_percent_of_strongest": 8, "kinetic_energy_and_motion": "Ga 74%"}, {"frequency_cm-1": 228, "symmetry": "B2", "area_percent_of_strongest": "<1", "kinetic_energy_and_motion": "Sb 44%, Hf 30%"}, {"frequency_cm-1": 235, "symmetry": "A1", "area_percent_of_strongest": 2, "kinetic_energy_and_motion": "Hf 60%, Sb 18%"}, {"frequency_cm-1": 248, "symmetry": "E", "area_percent_of_strongest": 3, "kinetic_energy_and_motion": "O 34%, Ga 26%, Sb 21%"}, {"frequency_cm-1": 271, "symmetry": "B2", "area_percent_of_strongest": "<1", "kinetic_energy_and_motion": "Ga 63%, Sb 22%"}, {"frequency_cm-1": 277, "symmetry": "E", "area_percent_of_strongest": 1, "kinetic_energy_and_motion": "O 73%, Sb 27%"}, {"frequency_cm-1": 290, "symmetry": "A1", "area_percent_of_strongest": 2, "kinetic_energy_and_motion": "Ga 70%, Sb 24%"}, {"frequency_cm-1": 292, "symmetry": "E", "area_percent_of_strongest": 1, "kinetic_energy_and_motion": "O 83%"}, {"frequency_cm-1": 312, "symmetry": "E", "area_percent_of_strongest": 8, "kinetic_energy_and_motion": "O 63%, Sb 29%"}, {"frequency_cm-1": 340, "symmetry": "B1", "area_percent_of_strongest": 5, "kinetic_energy_and_motion": "O 100%"}, {"frequency_cm-1": 384, "symmetry": "B1", "area_percent_of_strongest": 4, "kinetic_energy_and_motion": "O 100%"}, {"frequency_cm-1": 410, "symmetry": "A1", "area_percent_of_strongest": 3, "kinetic_energy_and_motion": "O 70%, Sb 28%"}, {"frequency_cm-1": 422, "symmetry": "E", "area_percent_of_strongest": 74, "kinetic_energy_and_motion": "O 98%; stretches Ga–O"}, {"frequency_cm-1": 462, "symmetry": "E", "area_percent_of_strongest": 4, "kinetic_energy_and_motion": "O 95%; stretches Ga–O"}, {"frequency_cm-1": 509, "symmetry": "B2", "area_percent_of_strongest": "<1", "kinetic_energy_and_motion": "O 95%; stretches Ga–O"}, {"frequency_cm-1": 511, "symmetry": "E", "area_percent_of_strongest": 5, "kinetic_energy_and_motion": "O 98%"}, {"frequency_cm-1": 529, "symmetry": "A1", "area_percent_of_strongest": 15, "kinetic_energy_and_motion": "O 97%; stretches Ga–O"}, {"frequency_cm-1": 536, "symmetry": "B2", "area_percent_of_strongest": 4, "kinetic_energy_and_motion": "O 98%; stretches Ga–O and Sb–O"}, {"frequency_cm-1": 551, "symmetry": "E", "area_percent_of_strongest": 3, "kinetic_energy_and_motion": "O 98%; stretches Sb–O and Ga–O"}, {"frequency_cm-1": 577, "symmetry": "A1", "area_percent_of_strongest": 41, "kinetic_energy_and_motion": "O 100%; stretches Sb–O"}, {"frequency_cm-1": 578, "symmetry": "E", "area_percent_of_strongest": 5, "kinetic_energy_and_motion": "O 92%; stretches Sb–O"}, {"frequency_cm-1": 617, "symmetry": "E", "area_percent_of_strongest": 18, "kinetic_energy_and_motion": "O 97%; stretches Sb–O"}, {"frequency_cm-1": 641, "symmetry": "A1", "area_percent_of_strongest": 95, "kinetic_energy_and_motion": "O 100%"}, {"frequency_cm-1": 656, "symmetry": "B2", "area_percent_of_strongest": 3, "kinetic_energy_and_motion": "O 91%"}, {"frequency_cm-1": 680, "symmetry": "B2", "area_percent_of_strongest": 5, "kinetic_energy_and_motion": "O 89%"}, {"frequency_cm-1": 702, "symmetry": "A1", "area_percent_of_strongest": 86, "kinetic_energy_and_motion": "O 99%; stretches Sb–O"}, {"frequency_cm-1": 703, "symmetry": "B2", "area_percent_of_strongest": 33, "kinetic_energy_and_motion": "O 96%; stretches Sb–O"}, {"frequency_cm-1": 790, "symmetry": "A1", "area_percent_of_strongest": 100, "kinetic_energy_and_motion": "O 100%; stretches Sb–O"}, {"frequency_cm-1": 810, "symmetry": "B2", "area_percent_of_strongest": "<1", "kinetic_energy_and_motion": "O 99%; stretches Sb–O"}], "optical_modes_by_where_symmetry_allows_them": {"Raman": "3B1 + 9B2", "Raman and infrared": "8A1 + 14E", "neither Raman nor infrared": "3A2"}, "mean_electronic_permittivity": 4.16}, "ground_state": {"method": "r²SCAN", "program": "dft", "energy_above_hull_meV_per_atom": 35, "magnetic_order": "none"}, "notes_on_the_results": {"notes": ["The line at 641 cm⁻¹ is 95% as strong as the strongest, so a small error could make them change places.", "In the vibration at 790 cm⁻¹, with the largest move of an atom taken as 0.1 Å, the first-order changes of length include 0.00 to +0.08 Å for Sb–O (1.98 to 1.99 Å long), −0.02 to +0.05 Å for Ga–O (1.99 to 2.01 Å long) and −0.10 to −0.02 Å for Hf–O (2.06 to 2.09 Å long, and changing most at 2.07).", "For the three strongest lines, the sites with at least 15% of the kinetic energy are: O1 (80%) and O3 (16%) in the A1 line at 790 cm⁻¹; O2 (62%) and O3 (25%) in the A1 line at 641 cm⁻¹; O3 (57%) and O2 (31%) in the A1 line at 702 cm⁻¹. An element's sites are numbered in the structure's order."]}, "run_times": {"this_property": ["r²SCAN DFPT Γ-point phonons, permittivity and Born charges with their ground state (18 atoms, 75 k-points, further k-points of its own for the field's response): 76 s on 16 vCPUs (Intel Xeon).", "r²SCAN DFPT Raman tensors and χ⁽²⁾ with their ground state (18 atoms, 32 k-points, 108-point k-mesh for the density and further k-points of its own for the field's response): 2.2 min on 16 vCPUs (Intel Xeon).", "Together these used 55 vCPU-minutes."]}}